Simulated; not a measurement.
{"formula": "In(SeO3)Cl", "space_group": "Pbca", "property": "Bader charges", "method": {"name": "r²SCAN+rVV10, with Bader's analysis of the density", "program": "our DFT code", "known_error": "In our tests on over 100 crystals, our DFT code's and VASP's mean charges of an element differed by 0.01 e in the median, and by about 0.3 e at most, in perchlorates, where our DFT code's match a calculation with all the electrons."}, "notes": ["A Bader charge is not an oxidation state: in a salt it's usually smaller, and in an alloy it also counts how the atoms share the space.", "Our own script averages the atoms' charges, and gives any maximum of the density on a bond between two like atoms of a non-metal or metalloid to those atoms.", "The remaining notes are on the crystal's structure and ground state.", "The gap in r²SCAN+rVV10 is typically 20 to 30% too narrow, by our tests."], "values": {"mean_charges_e": {"In": 1.98, "Se": 2.14, "Cl": -0.61, "O": -1.17}, "mean_basin_volumes_Å3": {"In": 12.2, "Se": 14.7, "Cl": 30.1, "O": 14.3}}, "structure": {"cell": {"a": 7.052, "b": 16.077, "c": 7.061}, "sites": [["In", "8c", 0.0839, 0.1537, 0.2492], ["Se", "8c", 0.1692, 0.6585, 0.6848], ["Cl", "8c", 0.1675, 0.5426, 0.1914], ["O", "8c", -0.0246, 0.6513, 0.5457], ["O", "8c", 0.1365, 0.1562, 0.5451], ["O", "8c", 0.1657, 0.732, 0.219]], "relaxed_in": "r²SCAN+rVV10", "starting_structure": "a calculated one from the Materials Project"}, "ground_state": {"method": "r²SCAN+rVV10", "program": "our DFT code", "energy_above_hull_meV_per_atom": 0, "magnetic_order": "none"}, "run_times": {"this_property": ["Our DFT code, r²SCAN+rVV10 single point with Bader charges (48 atoms, 60 k-points): 41 s on 16 vCPUs (AMD EPYC)."]}}